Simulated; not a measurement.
{"formula": "CsS3", "space_group": "P-1", "property": "effective masses", "method": {"name": "r²SCAN+rVV10 without spin–orbit coupling or phonons, as the bare bands' conductivity masses, averaged over each edge's carriers at 300 K", "program": "The DFT code and BoltzTraP2 26.3.1", "known_error": "We have no test on bands as narrow as its holes', whose masses depend strongly on the functional, and whose real carriers often hop as small polarons, while in our tests the electrons' masses of 12 semiconductors were 8% off HSE06's."}, "notes": ["A carrier's mass is the harmonic mean over directions.", "The distance to the next band is the least at one k-point, among the states within 0.1 eV of the edge.", "Coordinates of k are in the reciprocal axes of the conventional cell.", "The remaining notes are on the crystal's structure and ground state.", "A crystal with this formula and space group has been made, but this one began from another, predicted structure, and needn't have the same arrangement of atoms.", "The gap in r²SCAN+rVV10 is typically 20 to 30% too narrow, by our tests."], "caution": "The crystal's structure or ground state is in some doubt; see the notes after the results.", "structure": {"cell": {"a": 6.061, "b": 8.544, "c": 9.773, "alpha": 88.23, "beta": 91.06, "gamma": 84.38}, "sites": [["Cs", "2i", 0.2247, 0.253, -0.0381], ["Cs", "2i", 0.4622, 0.2733, 0.525], ["S", "2i", 0.1317, 0.6403, 0.7257], ["S", "2i", -0.0143, 0.1418, 0.374], ["S", "2i", 0.0634, 0.538, 0.3214], ["S", "2i", 0.1534, 0.9891, 0.2438], ["S", "2i", 0.2993, 0.5635, 0.1797], ["S", "2i", 0.5225, 0.9656, 0.7607]], "relaxed_in": "r²SCAN+rVV10", "starting_structure": "a calculated one from the Open Quantum Materials Database"}, "values": {"electron_mass_mₑ": 1.8, "electron_masses_by_direction_mₑ": {"at 9° from the normal to the ac plane": 1.1, "at 9° from a": 1.6, "at 6° from c": 5.1}, "electron_density_of_states_mass_mₑ": 1.7, "effective_density_of_conduction_states_at_300_K_per_cm3": 5.3e+19, "conduction_bottom_at": "Γ", "distance_to_the_next_conduction_band_eV": 0.34, "hole_mass_mₑ": 4.4, "hole_masses_by_direction_mₑ": {"at 24° from [110]": 2.8, "at 12° from [011]": 5.0, "at 20° from [1−11]": 8.7}, "hole_density_of_states_mass_mₑ": 4.3, "effective_density_of_valence_states_at_300_K_per_cm3": 2.2e+20, "valence_top_at": "zone-boundary point k = (0, 0.5, 0.5)", "distance_to_the_next_valence_band_eV": 0.0}, "ground_state": {"method": "r²SCAN+rVV10", "program": "dft", "energy_above_hull_meV_per_atom": 22, "magnetic_order": "none"}, "notes_on_the_results": {"notes": ["The remaining notes are on the crystal's structure and ground state.", "The crystal's relaxation moved far from the starting structure.", "The crystal lies 22 meV per atom above another structure of this formula, a measured one (COD 2310719) in space group P-1 too but with its atoms arranged differently."]}, "run_times": {"this_property": ["r²SCAN+rVV10 single point with band energies, 5 runs (16 atoms, 24 k-points): from 13 s (bands at 58 k-points) to 38 s (bands at 320 k-points) on 16 vCPUs (Intel Xeon), summing to 1.9 min.", "BoltzTraP2, band interpolation and Boltzmann transport (16 atoms, 6 bands, 561 irreducible k-points): 6 s on 4 vCPUs (AMD EPYC).", "Together these used 30 vCPU-minutes."]}}